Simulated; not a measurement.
{"formula": "K4MnSc3Te8", "space_group": "R-3m", "property": "plasma frequency and Fermi velocity", "method": {"name": "r²SCAN+rVV10", "program": "The DFT code and BoltzTraP2 26.3.1", "known_error": "In our tests on 28 metals, its plasma frequencies missed the measured ones by 13% in the median and were mostly too high, most of all in the magnets Fe and FeSn, at 1.7 and 2.6 times the measured."}, "notes": ["BoltzTraP2 interpolated the bands from 1024 irreducible k-points. The sums over the Fermi surface are at 300 K, without spin–orbit coupling. The plasma frequency is Drude's, unscreened. All electrons are taken to have one mean free path λ, which isn't calculated. Correlations that make electrons heavier are left out.", "These are the figures of the magnetic order that is given, and can change much with that order.", "The remaining notes are on the crystal's structure and ground state.", "r²SCAN+rVV10 can give a metal moments that are too large, or that the real one lacks, and can choose the wrong order."], "caution": "The crystal's structure or ground state is in some doubt; see the notes after the results.", "structure": {"cell": {"a": 8.498, "c": 24.225}, "sites": [["K", "3a", 0, 0, 0], ["K", "9e", 0.5, 0, 0], ["Mn", "3b", 0, 0, 0.5], ["Sc", "9d", 0.5, 0, 0.5], ["Te", "6c", 0, 0, 0.2341], ["Te", "18h", 0.1643, 0.8357, 0.5655]], "relaxed_in": "r²SCAN+rVV10", "starting_structure": "a calculated one from the Alexandria database"}, "values": {"plasma_frequency_eV": 0.92, "rms_fermi_velocity_1e5_m_per_s": 2.37, "resistivity_times_mean_free_path_1e-16_ohm_m2": 150, "lowest_plasma_frequency_eV": 0.24, "highest_plasma_frequency_eV": 1.12, "resistivity_times_mean_free_path_along_best_axis_1e-16_ohm_m2": 103, "resistivity_times_mean_free_path_along_worst_axis_1e-16_ohm_m2": null, "spin_polarisation_of_current_percent": 86}, "ground_state": {"method": "r²SCAN+rVV10", "program": "dft", "energy_above_hull_meV_per_atom": 33, "magnetic_order": "ferromagnetic", "kind_of_order_is_decided_in_this_method": false}, "notes_on_the_results": {"notes": ["The plasma frequency is 1.12 eV in the ab plane and 0.24 along c, with a root mean square of 0.92.", "The resistivity times λ is 103 × 10⁻¹⁶ Ω m² in the ab plane and 1500 along c, with a harmonic mean of 150. A product of over 999 isn't given as a value, since it is only rough, and the k-mesh's noise can make it far too low.", "The mean plasma frequency is 0.89 eV for the majority spin and 0.24 eV for the minority spin, which add in squares. In these sums the two spins have 0.17 and 0.02 states per eV and atom, with root-mean-square velocities of 2.39 and 2.10 × 10⁵ m/s. With one relaxation time, the current's spin polarisation is 86%, in favour of the majority spin.", "The remaining notes are on the crystal's structure and ground state.", "The magnetic order is undecided, since the lowest states are too close to rank with confidence.", "The Mn ions lie on a symmetry axis and, by a rough count from the net moment, may have their d level partly filled. Uniform strains that split it led to no clearly lower state, but no run started from a Jahn–Teller distortion that alternates from ion to ion. So r²SCAN+rVV10 could have missed a gap that needs such a distortion, or an order of the orbitals or charges.", "The ground state's Fermi level lies about 0.3 eV below a gap of about 0.9 eV, with 1 hole between them for every 16 atoms."]}, "run_times": {"this_property": ["r²SCAN+rVV10 single point with band energies, 10 runs (16 atoms, 8×8×8 k-mesh, spin-polarised): from 31 s (bands at 55 k-points) to 4.7 min (bands at 146 k-points) on 16 vCPUs, summing to 24 min.", "BoltzTraP2, band interpolation and Boltzmann transport, 5 runs (16 atoms): from 2 s (6 bands, 28 irreducible k-points) to 10 s (7 bands, 1,024 irreducible k-points) on 4 vCPUs (AMD EPYC), summing to 23 s.", "Together these used 6.3 vCPU-hours."]}}